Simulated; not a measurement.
{"formula": "RbScF4", "space_group": "Cmcm", "property": "Bader charges", "method": {"name": "r²SCAN, with Bader's analysis of the density", "program": "our DFT code", "known_error": "In our tests on over 100 crystals, our DFT code's and VASP's mean charges of an element differed by 0.01 e in the median, and by about 0.3 e at most, in perchlorates, where our DFT code's match a calculation with all the electrons."}, "notes": ["A Bader charge is not an oxidation state: in a salt it's usually smaller, and in an alloy it also counts how the atoms share the space.", "Our own script averages the atoms' charges, and gives any maximum of the density on a bond between two like atoms of a non-metal or metalloid to those atoms.", "The remaining notes are on the crystal's structure and ground state.", "The gap of a halide in r²SCAN is typically 25 to 35% too narrow, by our tests."], "values": {"mean_charges_e": {"Rb": 0.92, "Sc": 2.26, "F": -0.79}, "mean_basin_volumes_Å3": {"Rb": 26.6, "Sc": 8.3, "F": 17.1}}, "structure": {"cell": {"a": 4.12, "b": 16.328, "c": 6.301}, "sites": [["Rb", "4c", 0, 0.3239, 0.25], ["Sc", "4c", 0, 0.0824, 0.25], ["F", "4a", 0, 0, 0], ["F", "4c", 0, 0.5754, 0.25], ["F", "8f", 0, 0.1691, 0.0362]], "relaxed_in": "r²SCAN", "starting_structure": "a calculated one from the Alexandria database"}, "ground_state": {"method": "r²SCAN", "program": "our DFT code", "energy_above_hull_meV_per_atom": 19, "magnetic_order": "none"}, "notes_on_the_results": {"notes": ["The basins leave out 2% of the cell, where the density is under 0.001 electrons per bohr³.", "The remaining notes are on the crystal's structure and ground state.", "Another structure of this formula, one from the Materials Project in space group Cmcm too but with its atoms arranged differently, lies 11 meV per atom below the crystal."]}, "run_times": {"this_property": ["Our DFT code, r²SCAN single point with Bader charges (12 atoms, 162 k-points): 21 s on 4 vCPUs (Intel Xeon)."]}}